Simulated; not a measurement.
{"formula": "Zn3TeSe2", "space_group": "Cc", "property": "point defect", "of": {"defect": "Te on Se's site", "site": ["Se", "4a", 0.39, 0.2541, 0.6326]}, "method": {"name": "r²SCAN+rVV10 supercell at one k-point, searched from several starting structures in PBEsol, corrected for its size, and set against HSE06's band edges", "program": "VASP 6.6.1, with our DFT code for the band edges and the permittivity, and pydefect 0.10.1 for the correction", "known_error": "This sort of defect wasn't checked systematically, but donors' levels deeper than 0.1 eV were 0.4 eV from measured ones on average, and anion vacancies' 0.6 eV; formation energies were 0.5 eV off for Schottky and Frenkel pairs, nearly all in halides, and a like calculation of neutral oxygen vacancies was 0.8 eV off."}, "notes": ["An electron that might trap itself beside it wasn't sought. Only the nearest neighbours are listed, so longer bonds may be left out.", "The remaining notes are on the crystal's structure and ground state.", "The gap in r²SCAN+rVV10 is typically 20 to 30% too narrow, by our tests.", "With spin–orbit coupling a gap in r²SCAN+rVV10 is usually too narrow, so it needn't be nearer the real one than the gap without."], "structure": {"cell": {"a": 7.088, "b": 12.278, "c": 7.086, "beta": 109.43}, "sites": [["Zn", "4a", 0, 0.0824, 0], ["Zn", "4a", 0.0215, 0.2409, 0.5016], ["Zn", "4a", 0.0264, 0.4066, 0.0202], ["Te", "4a", 0.3911, 0.0853, 0.1315], ["Se", "4a", 0.39, 0.2541, 0.6326], ["Se", "4a", 0.3912, 0.4172, 0.1319]], "relaxed_in": "r²SCAN+rVV10", "starting_structure": "a calculated one from the Alexandria database"}, "values": {"host_band_gap_eV": 2.27, "stable_charges": [0], "transition_levels": [], "formation_energy_with_fermi_level_at_valence_band_top_eV": {"0": 0.0}, "formation_energy_with_fermi_level_in_mid_gap_eV": 0.0, "growth_for_these_energies": {"favours_the_defect": "most", "chemical_potentials_from_elements_at_0_K_eV": {"Te": 0.0, "Se": -0.59}, "in_equilibrium_with": ["the phases into which the crystal would decompose, in its place", "solid ZnSe from the Materials Project", "solid ZnTe from the Materials Project"]}}, "ground_state": {"method": "r²SCAN+rVV10", "program": "our DFT code", "energy_above_hull_meV_per_atom": 14, "magnetic_order": "none"}, "notes_on_the_results": {"notes": ["Charges from +2 to −2 were calculated, in a supercell of 48 atoms whose images lie 10.8 Å apart. There, at one mean-value k-point, away from Γ, VASP relaxed 16 defect structures with PBEsol, and then, with r²SCAN+rVV10, the best at each charge that the defect held. A relaxation stops, often at its first step in the second functional, once it is predicted to gain under 4 meV more in the first or 8 meV in the second, and that gain is counted. One that runs out of steps may have up to 50 meV left. The size correction (after Kumagai and Oba) uses a static permittivity of 9.8. Of two sites it is on the one that is lowest at a charge of 0, by 0.01 eV in PBEsol. Its other charges were started only there, and on another site its levels may differ.", "Aligned by the mean electrostatic potential, HSE06's valence-band top lies 0.29 eV below r²SCAN+rVV10's, and its conduction-band bottom 0.25 eV above r²SCAN+rVV10's, whose gap is 1.73 eV with the supercell's settings. These values leave out spin–orbit coupling, which narrows the ground state's gap by 0.16 eV. Unless it is said below, a deep level stays put while those edges move, so its depth changes by that edge's shift.", "The defect is neutral at every Fermi level, with no level in the gap.", "At a charge of 0, it has 4 Zn at 2.58 to 2.60 Å, where Se had 4 Zn at 2.46 Å.", "These energies put the crystal 14 meV per atom above its competing phases of other formulas, which is within the functional's error, so it is taken as level with them, which narrows the chemical potentials' range or fixes them."]}, "run_times": {"this_property": ["Our DFT code, r²SCAN single point (12 atoms, 36 k-points): 19 s on 4 vCPUs (Intel Xeon Platinum 8259CL).", "Our DFT code, r²SCAN single point (12 atoms, 135 k-points): 13 s on 16 vCPUs (Intel Xeon).", "Our DFT code, r²SCAN single point with band energies (12 atoms, 36 k-points, bands at 64 k-points): 9 s on 16 vCPUs (AMD EPYC).", "Our DFT code, r²SCAN single point with band energies, 2 runs (12 atoms): 10 s (36 k-points, bands at 5 k-points) and 36 s (4×4×4 k-mesh, bands at 4 k-points) on 4 vCPUs.", "Our DFT code, HSE06 single point (12 atoms, 36 k-points): 76 s on 16 vCPUs (AMD EPYC).", "Our DFT code, r²SCAN DFPT Γ-point phonons, permittivity and Born charges with their ground state (12 atoms, 60 k-points, 6×6×6 k-mesh for the density and further k-points of its own for the field's response): 10 s on one H100 GPU.", "pydefect, finite-size charge corrections, 12 runs: 2 to 3 s each on 4 vCPUs (AMD EPYC), summing to 28 s.", "Its runs, timed or not, include those on the perfect crystal, and any on an element, but not those behind its hull of competing phases."]}}